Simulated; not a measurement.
{"formula": "Bi2FeTiO6", "space_group": "C2/c", "property": "refractive index and optical absorption", "method": {"name": "r²SCAN+U by independent particles, moved to HSE06's gap, without excitons, local fields, phonons or spin–orbit coupling", "program": "dft", "known_error": "We have no test on magnets, and in our tests on 54 other crystals with direct gaps over 1.2 eV, it missed the refractive index measured below the gap by 3% on average."}, "notes": ["In a magnet one shift for all transitions is crude, and those within an ion's own shell, which colour many such crystals, are missing. If p, d or f levels of Bi form a band edge, spin–orbit coupling mixes them, which can brighten a weak or forbidden transition, though not one that parity forbids, and can shrink the spread between polarisations.", "The onsets share the error of HSE06's gap. In our tests on 44 magnetic insulators of 3d metals, HSE06 missed the measured gap, mostly an edge of absorption, by 0.7 eV on average, and was usually too wide.", "Coordinates of k are in the reciprocal axes of the conventional cell.", "The remaining notes are on the crystal's structure and ground state.", "In our tests on oxides, the gap in r²SCAN with a U missed measured ones by 0.5 eV on average, and was about as often too wide as too narrow.", "With spin–orbit coupling a gap in r²SCAN+U is usually too narrow, so it needn't be nearer the real one than the gap without.", "r²SCAN+U can choose the wrong magnetic order, or give one to a crystal that really has none."], "caution": "Some of these results are doubtful; see the notes after them.", "structure": {"cell": {"a": 9.652, "b": 5.585, "c": 9.757, "beta": 105.85}, "sites": [["Bi", "8f", 0.1341, 0.2091, 0.6262], ["Fe", "4e", 0, 0.2471, 0.25], ["Ti", "4c", 0.25, 0.25, 0], ["O", "8f", 0.0844, 0.1857, 0.079], ["O", "8f", 0.1598, 0.0449, 0.8384], ["O", "8f", 0.1653, 0.4595, 0.3904]], "relaxed_in": "r²SCAN+U (U = 2.5 eV on Fe and 1.4 eV on Ti)", "starting_structure": "a calculated one from the Open Quantum Materials Database"}, "values": {"refractive_index_at_long_wavelengths": 2.49, "electronic_permittivity": 6.22, "refractive_index_at_589_nm": 2.66, "refractive_index_at_589_nm_by_polarisation": {"at 3° from a": 2.6, "along b": 2.69, "nearly perpendicular to the ab plane": 2.7}, "birefringence_at_long_wavelengths": 0.075, "birefringence_at_589_nm": 0.098, "abbe_number": null, "onset_of_direct_absorption_at_1_per_μm_eV": 2.45, "onset_above_band_gap_eV": 0.41, "onset_of_direct_absorption_at_10_per_μm_eV": 3.71, "direct_absorption_at_589_nm_per_μm": 0.03, "efficiency_of_an_ideal_solar_cell_0.5_μm_thick_by_direct_absorption_percent": 11.8}, "ground_state": {"method": "r²SCAN+U", "program": "dft", "energy_above_hull_meV_per_atom": 45, "magnetic_order": "antiferromagnetic"}, "notes_on_the_results": {"notes": ["Every transition is moved up by 0.42 eV, which makes the least direct gap 2.09 eV, as in HSE06. The band gap in HSE06 is 2.05 eV, and without phonons nothing is absorbed between the two.", "The transition across r²SCAN+U's least direct gap, at the zone-boundary point k = (0.5, 0.5, −0.5), is forbidden or nearly so: its Kane energy 2|p|²/m is under 0.01 eV. The first transition at that point whose mean Kane energy is 1 eV or more lies 2.38 eV higher.", "Direct absorption that is under 1 per μm, but can still matter in a thick piece, begins at the least direct gap of 2.09 eV.", "Some polarisation reaches 1 per μm at 2.37 eV, and at 2.51 eV all of them do, a spread of 0.13 eV. The first polarisation lies along b and the last at 14° from a, 90° apart.", "Up to 9 eV, the mean ε₂, smoothed by 0.1 eV, has peaks of 0.79 at 2.7 eV and 8.2 at 6.9 eV.", "Light of 589 nm lies above the direct gap, so the index there is the real part of a complex one, which we haven't tested and which can change fast with the wavelength. The mean index rises by 0.2076 from 656 to 486 nm, for an Abbe number of 8.0, which doesn't count, since the crystal absorbs at or near those wavelengths.", "Sunlight (AM1.5G) offers 13.6 mA/cm² above the band gap of 2.05 eV, of which a film 500 nm thick on a mirror, with no reflection at its front, absorbs 7.4. With only the radiative loss of a perfect absorber with that gap, a film's efficiency would be 11.8%.", "Spin–orbit coupling, which is left out, narrows the band gap by an estimated 0.25 eV, and may move the onsets by as much. The absorption at 589 nm could then be much stronger.", "The remaining notes are on the crystal's structure and ground state.", "Another structure of this formula, one from the Materials Project in space group P1, lies 5 meV per atom below the crystal."]}, "run_times": {"this_property": ["HSE06 single point with band energies, 2 runs (20 atoms, 30 k-points, bands at 4 k-points, spin-polarised): 89 s to 1.9 min each on 16 vCPUs (Intel Xeon).", "PBEsol+U single point, 2 runs (20 atoms, 15 k-points, spin-polarised): 21 to 22 s each on 4 vCPUs (Intel Xeon).", "PBEsol+U search for the lowest filling of the orbitals (20 atoms, 15 k-points, spin-polarised, light settings): 2.2 min on 4 vCPUs (Intel Xeon).", "r²SCAN+U single point with independent-particle optics (20 atoms, 192 k-points, 48-point k-mesh for the optics, 171 bands, k·p interpolation between the k-points, spin-polarised): 3.4 min on 16 vCPUs (AMD EPYC).", "r²SCAN+U single point with independent-particle optics (20 atoms, 192 k-points, 1 k-point for the optics, 48 empty bands, spin-polarised): 1.8 min on 16 vCPUs (Intel Xeon).", "Together these used 2.5 vCPU-hours."]}}